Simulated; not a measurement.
{"formula": "Sr2LaPd", "space_group": "Cmcm", "property": "magnetic ground state among collinear orders", "method": {"name": "r²SCAN", "program": "dft", "known_error": "On metals with no moment on V to Ni or in an f shell in our tests, it told rightly whether a magnet has a net moment or is an antiferromagnet in 4 of 7, gave moments to 7 of 18 that have no magnetic order, and made weak magnets' moments several times too large. Its competing phases and elements may have used any of our builds. Put on one zero, their energies agreed within 0.13 meV per atom in nine of ten, but about one magnetic run in fifty ended in another state."}, "notes": ["The moments are spins alone, and a site's is that within a sphere whose radius is about 0.4 of its atom's shortest bond.", "The polarisation is averaged over about 0.1 eV.", "r²SCAN can give a metal moments that are too large, or that the real one lacks, and can choose the wrong order."], "caution": "Some of these results are doubtful; see the notes after them.", "structure": {"cell": {"a": 4.098, "b": 13.791, "c": 10.731}, "sites": [["Sr", "8f", 0, 0.1406, 0.0732], ["La", "4c", 0, 0.4069, 0.25], ["Pd", "4c", 0, 0.766, 0.25]], "relaxed_in": "r²SCAN", "starting_structure": "a guess, made by putting other elements into another crystal's structure, and relaxing or resizing it with learned potentials"}, "values": {"magnetic_order": "ferromagnetic", "kind_of_order_is_decided_in_this_method": false, "net_moment_μB_per_formula_unit": 0.62, "magnetisation_T": 0.048, "site_moments_μB": {"Sr": 0.03, "La": 0.09}, "spin_polarisation_at_fermi_level_percent": 11, "list_of_orders": [{"order": "parallel spins", "energy_meV_per_magnetic_atom": 0}, {"order": "no moments", "energy_meV_per_magnetic_atom": 34}]}, "ground_state": {"method": "r²SCAN", "program": "dft", "energy_above_hull_meV_per_atom": 87}, "notes_on_the_results": {"notes": ["A rougher run with slight opposed spins ended close enough in energy to parallel spins that those may not be the lowest, so the kind of order isn't decided.", "By their coarse meshes of k-points, the list's energies can be several meV off.", "Another structure of this formula, one from Alexandria in space group P4/nmm, lies 53 meV per atom below the crystal.", "This is the lowest state found from seven collinear starts. The list's distances and energies, per La, are from rougher runs with fewer k-points, on the structure relaxed from parallel spins. With the two compared states relaxed and with the full k-points, the best other state lies 36 meV per La higher. Most of the moment lies outside the spheres of the atoms that count as magnetic, so these energies aren't couplings between those atoms' spins. One rougher run, whose opposed spins are slight within the atomic spheres, ended 6.3 meV per La above parallel spins, and isn't counted among the other states. So parallel spins may lead by less or not at all."]}}